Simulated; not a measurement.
{"material": "Cu3AsS4", "space_group": "P-43m (215)", "method": "Plane-wave PAW DFT in our DFT code, on a perfect, fully ordered crystal, which may really be disordered, or stable only at another pressure or temperature. The main method, r²SCAN, relaxed it at 0 K within its space group, and searched its primitive cell for a lower electronic or magnetic state. Its Fermi surface is in r²SCAN, PBEsol, LAK (the meta-GGA of Lebeda, Aschebrock and Kümmel), HSE06 and r²SCAN with spin–orbit coupling, all from that structure and any moments, with no further search. Spin–orbit coupling is left out unless it's named. The interpolated bands were cut into sheets at a row of energies, for a thermal mean at 295 K, and Chambers's formula was summed over the electrons' semiclassical orbits on them, without magnetic breakdown. Except in any section on phonons, the scattering isn't calculated. Every state is assumed to have either the same mean free path λ or the same relaxation time, whose size then cancels from the weak-field Hall coefficient.", "definitions": "The Hall tensor R is that of E = (R B) × J, and is negative for electrons. Its mean is a third of its trace. The Hall density is 1/|eR|, from that mean, and counts the carriers only for a single round pocket. ρλ is the resistivity times an equal path, and its mean is that of the mean conductivity. The Hall mobility is the size of the mean R over the mean resistivity, so in an anisotropic metal it mixes directions. It's left out where the anisotropy is extreme, or puts it above the mobility for every choice of axes. The ballistic conductance is per area of the named plane. x lies along a, y in the plane of a and b, and z at right angles to both.", "tests": "Our tests, as shares of a Hall tensor's largest component (or of 0.5e-10 m³/C, if that is more), for assumed scattering: in the main method, finer meshes and sheets moved about 4,000 metals' tensors at 0 K by a median 0.3%, about one in 100 by over 10%, and the worst by 56%. Our own sum over the triangles stands in for the orbits where the usual sheets failed, where ρλ differs over tenfold between directions, or where the tensors at 0 and 295 K lie very far apart. In PBEsol, VASP with BoltzTraP2 repeated 131 cells of up to 8 atoms within a median 2.5% for equal paths and 5% for equal times, though a tenth were over about 20% off, and the worst 73%. The finer settings moved the mean transverse magnetoresistance at 100 T nm by a median 0.3% of itself and up to 20%, where it's over 0.001%. HSE06's k-mesh is twice as coarse as the others', and neither it nor the phonons' meshes were tested.", "lab_check": "Our Hall coefficients missed their lab check, which was fixed beforehand for equal paths. In 15 nonmagnetic compounds at room temperature, two of them silicides and none an aluminide, the main method's differed from the measured ones by a median 59%, with one sign wrong, and 5 of 14 elements' signs were wrong too. For equal times the compounds' differed by 57%, with no sign wrong. With the phonons' own scattering they differed by 39%, with no sign wrong, in the 14 that gave a value. Most of the measurements are of films or were read off figures, and three doubtful ones were left out. Other studies of three of our worst misses, which we looked for only afterwards, differ from those used by up to tenfold and lie nearer to ours, so these figures may overstate our errors up to twofold.", "doubts": ["Some of these results are doubtful; see the notes after them."], "with_the_phonons'_scattering": "Its phonons weren't calculated, so its stability is unchecked too.", "Hall_coefficient_at_295_K_for_assumed_scattering_1e-10_m3_C": {"r²SCAN": {"equal_mean_free_paths": 9.97, "equal_relaxation_times": -4.78}, "PBEsol": {"equal_mean_free_paths": 7.6, "equal_relaxation_times": -1.68}, "LAK": {"equal_mean_free_paths": 13.2, "equal_relaxation_times": -8.12}, "HSE06": {"equal_mean_free_paths": 40.0, "equal_relaxation_times": -55.1}, "r²SCAN with spin–orbit coupling": {"equal_mean_free_paths": 9.76, "equal_relaxation_times": -5.27}}, "its_mean_for_equal_paths": {"sign": "All 5 methods with a value have it positive, though they share that assumption.", "range_across_methods_1e-10_m3_C": 32.4, "as_percent_of_their_mean_size": 200.0, "equal_times_give_the_opposite_sign_in": ["r²SCAN", "PBEsol", "LAK", "HSE06", "r²SCAN with spin–orbit coupling"]}, "by_band_in_r²SCAN_for_equal_paths": {"about": "The bands near the Fermi level, upwards in energy, but for those with next to no part. Two that a screw axis sticks together on a face of the zone count as one.", "bands": [{"percent_of_the_conductivity": 0.0, "part_of_the_mean_Hall_coefficient_1e-10_m3_C": 0.05}, {"percent_of_the_conductivity": 13.6, "part_of_the_mean_Hall_coefficient_1e-10_m3_C": 5.29}, {"percent_of_the_conductivity": 50.0, "part_of_the_mean_Hall_coefficient_1e-10_m3_C": 11.8}, {"percent_of_the_conductivity": 36.4, "part_of_the_mean_Hall_coefficient_1e-10_m3_C": -7.22}]}, "magnetoresistance": {"about": "The rise of the resistivity in a field, in % and to no finer than 0.001, for equal paths. It depends only on the field times the path. A mean is over fields and currents along x, y and z. These values have no lab check.", "transverse_mean": {"r²SCAN": {"100 T nm": 1.6, "1000 T nm": 55.0}, "PBEsol": {"100 T nm": 1.6, "1000 T nm": 52.0}, "LAK": {"100 T nm": 1.8, "1000 T nm": 59.0}, "HSE06": {"100 T nm": 2.8, "1000 T nm": 95.0}, "r²SCAN with spin–orbit coupling": {"100 T nm": 1.5, "1000 T nm": 54.0}}, "longitudinal_mean": {"r²SCAN": {"100 T nm": 1.5, "1000 T nm": 28.0}, "PBEsol": {"100 T nm": 1.6, "1000 T nm": 30.0}, "LAK": {"100 T nm": 1.5, "1000 T nm": 26.0}, "HSE06": {"100 T nm": 2.1, "1000 T nm": 25.0}, "r²SCAN with spin–orbit coupling": {"100 T nm": 1.3, "1000 T nm": 26.0}}}, "Fermi_surface": {"r²SCAN": {"rho_lambda_1e-16_ohm_m2": 41.2, "mean_speed_1e5_m_s": 3.86, "ballistic_conductance_1e15_S_m2": {"(001)": 0.18, "(110)": 0.184, "(111)": 0.18}}, "PBEsol": {"rho_lambda_1e-16_ohm_m2": 34.5, "mean_speed_1e5_m_s": 3.94, "ballistic_conductance_1e15_S_m2": {"(001)": 0.217, "(110)": 0.219, "(111)": 0.215}}, "LAK": {"rho_lambda_1e-16_ohm_m2": 48.4, "mean_speed_1e5_m_s": 3.62, "ballistic_conductance_1e15_S_m2": {"(001)": 0.152, "(110)": 0.157, "(111)": 0.153}}, "HSE06": {"rho_lambda_1e-16_ohm_m2": 109.0, "mean_speed_1e5_m_s": 3.8, "ballistic_conductance_1e15_S_m2": {"(001)": 0.0675, "(110)": 0.0695, "(111)": 0.0683}}, "r²SCAN with spin–orbit coupling": {"rho_lambda_1e-16_ohm_m2": 41.5, "mean_speed_1e5_m_s": 3.84, "ballistic_conductance_1e15_S_m2": {"(001)": 0.178, "(110)": 0.183, "(111)": 0.179}}}, "at_0_K": {"Hall_coefficient_1e-10_m3_C": {"r²SCAN": {"equal_mean_free_paths": 10.1, "equal_relaxation_times": -4.62}, "LAK": {"equal_mean_free_paths": 13.6, "equal_relaxation_times": -7.88}, "HSE06": {"equal_mean_free_paths": 44.8, "equal_relaxation_times": -55.8}, "r²SCAN with spin–orbit coupling": {"equal_mean_free_paths": 9.92, "equal_relaxation_times": -5.12}}, "largest_change_of_a_component_with_finer_meshes_and_sheets_in_r²SCAN": {"equal_mean_free_paths": {"1e-10_m3_C": 0.039, "percent_of_the_largest_component": 0.4}, "equal_relaxation_times": {"1e-10_m3_C": 0.001, "percent_of_the_largest_component": 0.0}}}, "copper_calculated_likewise": {"Hall_coefficient_at_295_K_1e-10_m3_C": {"with_the_phonons'_scattering": {"r²SCAN": -0.399, "PBEsol": -0.389, "RPBE": -0.477}, "equal_mean_free_paths": {"r²SCAN": -0.357, "PBEsol": -0.358, "LAK": -0.35, "HSE06": -0.375}, "equal_relaxation_times": {"r²SCAN": -0.452, "PBEsol": -0.453, "LAK": -0.444, "HSE06": -0.472}}, "transverse_magnetoresistance_at_100_T_nm_percent": {"r²SCAN": 0.027, "PBEsol": 0.027, "LAK": 0.027, "HSE06": 0.028}}, "structure_in_r²SCAN": {"conventional_cell": {"lengths_A": [5.2602, 5.2602, 5.2602], "angles_deg": [90.0, 90.0, 90.0]}, "primitive_vectors_A": [[5.2602, 0.0, 0.0], [0.0, 5.2602, 0.0], [0.0, 0.0, 5.2602]], "fractional_sites": [["Cu", 0.0, 0.5, 0.5], ["Cu", 0.5, 0.0, 0.5], ["Cu", 0.5, 0.5, 0.0], ["As", 0.0, 0.0, 0.0], ["S", 0.2528, 0.2528, 0.2528], ["S", 0.7472, 0.7472, 0.2528], ["S", 0.7472, 0.2528, 0.7472], ["S", 0.2528, 0.7472, 0.7472]]}, "notes_on_the_results": {"doubts": ["The mean Hall coefficient's sign depends on the scattering: r²SCAN's for equal paths is the opposite of that for equal times, and so may be wrong."]}, "run_times": ["r²SCAN relaxation of the crystal, with a search for lower electronic states, in our DFT code (8 atoms): 28 s on 32 vCPUs (AMD EPYC).", "r²SCAN Fermi sheets at 295 K, with their orbits in a magnetic field, in our DFT code (8 atoms): 94 s on 16 vCPUs (Intel Xeon).", "r²SCAN Fermi sheets at 0 K, with their orbits in a magnetic field, in our DFT code, 2 runs (8 atoms): 16 to 31 s each on 16 vCPUs (AMD EPYC, Intel Xeon).", "PBEsol Fermi sheets at 295 K, with their orbits in a magnetic field, in our DFT code (8 atoms): 64 s on 16 vCPUs (Intel Xeon).", "LAK Fermi sheets at 295 K, with their orbits in a magnetic field, in our DFT code (8 atoms): 32 s on 16 vCPUs (AMD EPYC).", "LAK Fermi sheets at 0 K, with their orbits in a magnetic field, in our DFT code (8 atoms): 15 s on 16 vCPUs (Intel Xeon).", "HSE06 Fermi sheets at 295 K, with their orbits in a magnetic field, in our DFT code (8 atoms): 30 s on 16 vCPUs (AMD EPYC).", "HSE06 Fermi sheets at 0 K, with their orbits in a magnetic field, in our DFT code (8 atoms): 29 s on 16 vCPUs (AMD EPYC).", "r²SCAN with spin–orbit coupling Fermi sheets at 295 K, with their orbits in a magnetic field, in our DFT code (8 atoms): 66 s on 16 vCPUs (Intel Xeon).", "r²SCAN with spin–orbit coupling Fermi sheets at 0 K, with their orbits in a magnetic field, in our DFT code (8 atoms): 22 s on 16 vCPUs (AMD EPYC)."]}